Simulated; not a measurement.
{"molecule": "Nb(OEt)4", "what": "How tetraethoxoniobium ionises, takes up an electron and breaks into ions, in the gas", "formula": "C8H20NbO4", "ligands": {"OEt": "ethoxo"}, "about": "Each species is calculated as one molecule in vacuum, in its lowest form found. Molecules are chosen to fill series, and some have never been made.", "series": ["The ions of M(OEt)4, in the gas", "The ions of NbX4, in the gas", "The ions of Nb(OEt)ₙ, in the gas", "Ions by the loss of OEt from M(OEt)4, in the gas", "Ions by the loss of X from NbX4, in the gas", "Ions by the loss of OEt from Nb(OEt)ₙ, in the gas"], "method": {"program": "PySCF 2.15.1, with density fitting. Our own code converges most of its orbitals, by direct minimisation, moves the atoms, and does some of its sums in a faster order.", "structures": "Relaxed in ωB97X-D3(BJ) and def2-TZVP (def2-SVP on C and H past 12 atoms), with core potentials beyond Kr, and with diffuse s and p functions for an anion. Differences of its forces gave the harmonic vibrations. Hirshfeld's charges and spins rest on spherical, spin-restricted Hartree–Fock atoms in their ground configurations, with fractional fillings.", "search": "A neutral's shapes, conformers and spins were searched with the learned potential OrbMol-v2, and then with DFT. Each ion was relaxed in its likely spins, first in def2-SVP, from the neutral's structure, from forms that the potential proposed and, with up to 8 atoms, from stretched and bent ones. It's the lowest form that any start reached, even if its bonds changed. Other isomers weren't searched for, and may lie lower.", "energies": "Differences of single points on those structures, with all electrons and scalar relativity (X2C), in x2c-TZVPPall with diffuse s, p and d functions (on H, x2c-TZVPall with a diffuse s). Each electronic state is the lowest found in ωB97X-D3(BJ), and the other methods start from it. Open shells are unrestricted, and so is a singlet where that was found to lower it. The main method is ωB97M-V, whose VV10 term is added after convergence, and B2GP-PLYP is a double hybrid. Each species has the spin that is lowest in ωB97M-V, unless all three other functionals put another lower. PBE0, and r²SCAN more so, tend to spread a hole or an extra electron too widely, which makes such ions too stable. An anion counts only if it holds its electron, in ωB97M-V and at its own structure, since the energy of one that doesn't depends on the basis.", "shared_terms": "Every method's value includes the same spin–orbit shift, from two-component X2C with Boettger's screening, in a split-valence basis, with 30% exact and 70% non-collinear Slater exchange, whose spin part is scaled where a transition metal's spin would otherwise change. In tests that scaling itself lowered a state by up to 0.14 eV (2% of an ionisation energy), and which states had it isn't recorded. The shift can also miss much of a degenerate level's lowering, which matters most in small radicals of heavy metals. Adiabatic values and thresholds are for 0 K, with the same unscaled zero-point energies. Vertical ones have none. An affinity is positive where the anion lies below the neutral.", "neutrals_whose_search_was_refined_in_PBE0-D3(BJ)_in_dft": ["Nb(OEt)4", "Nb(OEt)3", "OEt"]}, "checks_against_measurements": ["On 24 measured vertical ionisation energies of transition metals' compounds (d⁰ and d¹⁰ halides and oxides, metallocenes and two carbonyls), ωB97M-V is off by a mean of 0.22 eV (2.3%), which passes the limit of 5% that was set beforehand, as do its trends. It had no case like this one, so this counts as unchecked.", "On 23 measured adiabatic ionisation energies of transition metals' compounds (small oxides, carbonyls, Cp compounds and three monofluorides), ωB97M-V is off by a mean of 0.22 eV (2.9%), which passes the limit of 5% that was set beforehand, as do its trends. It had no case like this one, so this counts as unchecked.", "On 36 measured adiabatic electron affinities of transition metals' compounds (mostly oxides and carbonyls, with only two halides), ωB97M-V is off by a mean of 0.20 eV (9.8%), which passes the limit of 12% that was set beforehand, as do its trends. It had no case like this one, so this counts as unchecked.", "On 14 measured vertical detachment energies (two thirds of them of metal halides' closed-shell anions), ωB97M-V is off by a mean of 0.13 eV (2.7%), but that is too few to judge. It gave no value for 1 more. Its mean signed error is -2.0%, and its largest is 0.22 eV. Its differences between related molecules are 17% off, and 5 of the 5 that are clearly not zero have the right sign. The other methods' mean errors are PBE0-D3(BJ) 11.1% on 14, r²SCAN-D4 15.0% on 14, B2GP-PLYP-D3(BJ) 5.4% on 14, CCSD(T) 1.2% on 14.", "On 16 measured thresholds of dissociative ionisation (of halomethanes, three hydrides and three carbonyls), ωB97M-V is off by a mean of 0.25 eV (2.1%), which passes the limit of 3% that was set beforehand, as do its trends. It had no case like this one, so this counts as unchecked.", "Vertical affinities and the other thresholds have no check of their own."], "check_of_the_search": "120 of these molecules, of up to 25 atoms, were drawn at random and calculated again from other starts, with twice the search. Of 63 main-group ones, 59 kept their ionisation energies and adiabatic affinity within 0.05 eV (about 0.5% of an ionisation energy), and in 1 a value changed by over 0.2 eV or only one search found the ion. Of 57 with a transition metal, 54 kept their ionisation energies and adiabatic affinity within 0.05 eV (about 0.5% of an ionisation energy), and in none a value changed by over 0.2 eV or only one search found the ion.", "check_in_a_second_code": "Psi4 1.11 repeated ωB97M-V's single points for 56 small molecules drawn at random, from its own first guess and with no search for the electronic state. Of 99 adiabatic ionisation energies and affinities, 88 agree within 0.02 eV (about 0.2% of an ionisation energy, or 1% of an affinity), and 9 differ by over 0.1 eV. In 8 of those Psi4's total energies are the higher, as they would be if it stopped in a higher state. The median difference is 0.3 meV. ", "doubts": ["Some of these results are doubtful; see the notes after them."], "ionisation": {"vertical_ionisation_energy": {"eV": {"ωB97M-V": 6.1, "PBE0-D3(BJ)": 5.96, "r²SCAN-D4": 5.73, "B2GP-PLYP-D3(BJ)": 5.73}, "agreement": "They agree on its sign, and span 0.37 eV (6% of ωB97M-V's).", "of_which_eV": {"spin–orbit": 0.0}}, "adiabatic_ionisation_energy": {"eV": {"ωB97M-V": 4.84, "PBE0-D3(BJ)": 4.74, "r²SCAN-D4": 4.67, "B2GP-PLYP-D3(BJ)": 4.54}, "agreement": "They agree on its sign, and span 0.30 eV (6% of ωB97M-V's).", "of_which_eV": {"zero-point": 0.04, "spin–orbit": 0.0}}, "the_ion's_relaxation_from_the_neutral's_structure_in_ωB97M-V_eV": -1.29, "the_orbital_that_is_emptied_in_ωB97M-V": {"percent_on": {"Nb 4d": 69, "O 2p": 14, "Nb 5s": 10}, "rms_radius_Å": 1.5, "without_that_electron_it_is_a": "singlet"}}, "attachment": {"adiabatic_electron_affinity": {"eV": {"ωB97M-V": 0.65, "PBE0-D3(BJ)": 0.39, "r²SCAN-D4": 0.46, "B2GP-PLYP-D3(BJ)": 0.53}, "agreement": "They agree on its sign, and span 0.26 eV (40% of ωB97M-V's).", "of_which_eV": {"zero-point": 0.07, "spin–orbit": 0.0}}, "anion's_vertical_detachment_energy": {"eV": {"ωB97M-V": 1.18, "PBE0-D3(BJ)": 0.9, "r²SCAN-D4": 0.79, "B2GP-PLYP-D3(BJ)": 0.98}, "agreement": "They agree on its sign, and span 0.39 eV (33% of ωB97M-V's).", "of_which_eV": {"spin–orbit": 0.0}}, "the_extra_electron's_orbital_in_the_relaxed_anion_in_ωB97M-V": {"percent_on": {"Nb 4d": 68, "Nb 5s": 27}, "rms_radius_Å": 1.7, "without_that_electron_it_is_a": "doublet"}, "notes": ["At the neutral's structure, Nb(OEt)4⁻ isn't bound in these calculations, so no vertical affinity is given."]}, "breaking": {"a_threshold_is": "The least energy that an electron has to bring, for two parts at rest in their lowest forms. An ion can appear later than that, since no barrier or rate of breaking is calculated, and attachment happens only at the molecule's resonances, which aren't calculated either. A negative threshold means that the step gives out energy. To break a bond into neutrals or an ion pair, an electron usually has to excite the molecule first, which can take several eV more than the energy given. Only the breaks that are listed were calculated, and another, such as one within a ligand or the loss of H2 or HX, may need less.", "breaks": [{"parts": [{"species": "Nb(OEt)3", "name": "triethoxoniobium", "spins": {"Nb(OEt)3": "singlet", "Nb(OEt)3⁺": "doublet", "Nb(OEt)3⁻": "doublet"}, "in_ωB97M-V_eV": {"adiabatic ionisation energy": 5.64, "adiabatic electron affinity": 0.0}}, {"species": "OEt", "name": "ethoxyl radical", "spins": {"OEt": "doublet", "OEt⁺": "singlet", "OEt⁻": "singlet"}, "in_ωB97M-V_eV": {"adiabatic ionisation energy, to OEt⁺ (rearranged)": 6.28, "adiabatic electron affinity": 1.55}, "notes": ["OEt⁺ has 1 stretched or broken C–H bond (1.89 Å) and 1 new O–H contact at a bonding distance (0.98 Å).", "In the search's def2-SVP, the lowest form with the neutral's bonds is a triplet 3.9 eV higher, which may not be a minimum."]}], "thresholds": [{"bond dissociation energy at 0 K": "Nb(OEt)4 → Nb(OEt)3 + OEt", "eV": {"ωB97M-V": 3.74, "PBE0-D3(BJ)": 3.84, "r²SCAN-D4": 3.94, "B2GP-PLYP-D3(BJ)": 3.87}, "agreement": "They agree on its sign, and span 0.20 eV (5% of ωB97M-V's).", "of_which_eV": {"zero-point": -0.17, "spin–orbit": 0.0}}, {"dissociative ionisation": "e⁻ + Nb(OEt)4 → Nb(OEt)3⁺ + OEt + 2 e⁻", "eV": {"ωB97M-V": 9.38, "PBE0-D3(BJ)": 9.22, "r²SCAN-D4": 9.18, "B2GP-PLYP-D3(BJ)": 9.3}, "agreement": "They agree on its sign, and span 0.20 eV (2% of ωB97M-V's).", "of_which_eV": {"zero-point": -0.14, "spin–orbit": 0.0}, "dissociation_energy_of_Nb(OEt)4⁺_into_these_in_ωB97M-V_eV": 4.53}, {"dissociative ionisation": "e⁻ + Nb(OEt)4 → Nb(OEt)3 + OEt⁺ (rearranged) + 2 e⁻", "eV": {"ωB97M-V": 10.02, "PBE0-D3(BJ)": 10.25, "r²SCAN-D4": 10.38, "B2GP-PLYP-D3(BJ)": 10.16}, "agreement": "They agree on its sign, and span 0.36 eV (4% of ωB97M-V's).", "of_which_eV": {"zero-point": -0.05, "spin–orbit": 0.0}, "dissociation_energy_of_Nb(OEt)4⁺_into_these_in_ωB97M-V_eV": 5.17}, {"dissociative attachment": "e⁻ + Nb(OEt)4 → Nb(OEt)3⁻ + OEt", "eV": {"ωB97M-V": 3.74, "PBE0-D3(BJ)": 3.73, "r²SCAN-D4": 3.75, "B2GP-PLYP-D3(BJ)": 4.03}, "agreement": "They agree on its sign, and span 0.30 eV (8% of ωB97M-V's).", "of_which_eV": {"zero-point": -0.24, "spin–orbit": 0.0}, "dissociation_energy_of_Nb(OEt)4⁻_into_these_in_ωB97M-V_eV": 4.39}, {"dissociative attachment": "e⁻ + Nb(OEt)4 → Nb(OEt)3 + OEt⁻", "eV": {"ωB97M-V": 2.19, "PBE0-D3(BJ)": 2.38, "r²SCAN-D4": 2.44, "B2GP-PLYP-D3(BJ)": 2.27}, "agreement": "They agree on its sign, and span 0.25 eV (11% of ωB97M-V's).", "of_which_eV": {"zero-point": -0.16, "spin–orbit": 0.0}, "dissociation_energy_of_Nb(OEt)4⁻_into_these_in_ωB97M-V_eV": 2.84}, {"ion pair": "e⁻ + Nb(OEt)4 → Nb(OEt)3⁺ + OEt⁻ + e⁻", "eV": {"ωB97M-V": 7.83, "PBE0-D3(BJ)": 7.76, "r²SCAN-D4": 7.69, "B2GP-PLYP-D3(BJ)": 7.69}, "agreement": "They agree on its sign, and span 0.14 eV (2% of ωB97M-V's).", "of_which_eV": {"zero-point": -0.14, "spin–orbit": 0.0}}]}], "notes": ["In ωB97M-V the lowest dissociative ionisation here is e⁻ + Nb(OEt)4 → Nb(OEt)3⁺ + OEt + 2 e⁻, at 9.38 eV. It's the lowest in the other methods too.", "In ωB97M-V the lowest dissociative attachment here is e⁻ + Nb(OEt)4 → Nb(OEt)3 + OEt⁻, at 2.19 eV. It's the lowest in the other methods too."]}, "structures": [{"species": "Nb(OEt)4", "spin": "doublet", "⟨S²⟩_in_ωB97M-V": 0.75, "in_ωB97X-D3(BJ)": {"parts": [{"part": "Nb", "count": 1, "Hirshfeld_charge_e": 0.82, "Hirshfeld_spin": 0.8}, {"part": "OEt", "count": 4, "distances_Å": {"Nb–O": 1.907}, "Hirshfeld_charge_e": -0.2, "Hirshfeld_spin": 0.06}], "angles_degrees": {"O–Nb–O": [98, 100, 101, 131, 133]}, "zero_point_energy_eV": 7.683, "atoms_Å": "Nb 0.000 0.000 0.000; C 1.705 -2.141 -1.960; C 1.150 -2.752 -0.679; O 0.666 -1.774 0.216; H 0.925 -1.578 -2.500; H 2.082 -2.925 -2.635; H 2.535 -1.453 -1.734; H 1.936 -3.333 -0.164; H 0.329 -3.452 -0.919; C 2.430 2.754 -0.464; C 1.783 1.945 -1.580; O 0.546 1.401 -1.172; H 1.763 3.572 -0.147; H 2.631 2.118 0.413; H 3.382 3.194 -0.803; H 2.462 1.135 -1.907; H 1.599 2.585 -2.461; C -3.132 -0.909 1.137; C -2.792 -1.191 -0.320; O -1.693 -0.430 -0.775; H -2.278 -1.141 1.796; H -3.986 -1.524 1.464; H -3.398 0.151 1.276; H -2.561 -2.265 -0.450; H -3.659 -0.963 -0.963; C -1.064 2.601 1.891; C 0.112 1.837 2.484; O 0.499 0.738 1.687; H -0.815 2.983 0.887; H -1.949 1.952 1.803; H -1.333 3.458 2.528; H -0.141 1.467 3.494; H 0.983 2.508 2.592"}}, {"species": "Nb(OEt)4⁺", "spin": "singlet", "spins_relaxed": ["singlet", "triplet"], "starts_relaxed": {"by the learned potential": 42, "by DFT": 4}, "in_ωB97X-D3(BJ)": {"parts": [{"part": "Nb", "count": 1, "Hirshfeld_charge_e": 1.1}, {"part": "OEt", "count": 4, "distances_Å": {"Nb–O": 1.817}, "Hirshfeld_charge_e": -0.03}], "angles_degrees": {"O–Nb–O": [109, 110]}, "zero_point_energy_eV": 7.72, "atoms_Å": "Nb 0.000 0.000 0.000; C 2.789 -2.708 -0.842; C 1.648 -2.795 0.150; O 0.862 -1.595 0.118; H 2.412 -2.583 -1.869; H 3.378 -3.637 -0.805; H 3.460 -1.869 -0.601; H 2.010 -2.912 1.183; H 0.967 -3.628 -0.080; C 2.092 0.485 -3.312; C 1.163 1.477 -2.645; O 0.593 0.912 -1.456; H 2.922 0.209 -2.643; H 1.550 -0.426 -3.608; H 2.521 0.937 -4.220; H 0.322 1.757 -3.299; H 1.690 2.394 -2.340; C -3.825 0.097 1.094; C -3.210 -0.466 -0.171; O -1.787 -0.290 -0.159; H -3.437 -0.420 1.985; H -4.916 -0.045 1.065; H -3.622 1.174 1.187; H -3.397 -1.546 -0.273; H -3.587 0.042 -1.072; C -0.971 2.224 3.115; C 0.412 1.793 2.673; O 0.333 0.978 1.496; H -1.466 2.821 2.334; H -1.599 1.353 3.354; H -0.890 2.846 4.020; H 0.921 1.192 3.443; H 1.051 2.653 2.423"}}, {"species": "Nb(OEt)4⁻", "spin": "singlet", "spins_relaxed": ["singlet", "triplet"], "electronic_energies_of_other_low_spins_over_this_one_eV": {"triplet": {"ωB97M-V": 0.53, "PBE0-D3(BJ)": 0.36, "r²SCAN-D4": 0.41, "B2GP-PLYP-D3(BJ)": 0.58}}, "starts_relaxed": {"by the learned potential": 76, "by DFT": 6}, "in_ωB97X-D3(BJ)": {"parts": [{"part": "Nb", "count": 1, "Hirshfeld_charge_e": 0.48}, {"part": "OEt", "count": 1, "distances_Å": {"Nb–O": 1.974}, "Hirshfeld_charge_e": -0.37}, {"part": "OEt", "count": 2, "distances_Å": {"Nb–O": 1.947}, "Hirshfeld_charge_e": -0.37}, {"part": "OEt", "count": 1, "distances_Å": {"Nb–O": 1.964}, "Hirshfeld_charge_e": -0.36}], "angles_degrees": {"O–Nb–O": [88, 89, 97, 165, 170]}, "zero_point_energy_eV": 7.615, "atoms_Å": "Nb 0.000 0.000 0.000; C -1.132 -3.618 1.870; C -0.218 -3.052 0.783; O 0.038 -1.707 0.991; H -0.675 -3.481 2.864; H -1.320 -4.696 1.714; H -2.099 -3.089 1.869; H -0.682 -3.219 -0.211; H 0.736 -3.624 0.780; C 0.950 1.457 -3.504; C -0.190 1.797 -2.546; O 0.138 1.504 -1.229; H 1.863 2.012 -3.230; H 1.178 0.381 -3.444; H 0.682 1.709 -4.546; H -1.096 1.230 -2.844; H -0.436 2.877 -2.636; C -3.728 -0.376 -1.383; C -2.610 -1.397 -1.177; O -1.364 -0.794 -1.169; H -3.696 0.375 -0.577; H -4.721 -0.862 -1.380; H -3.596 0.150 -2.342; H -2.794 -1.943 -0.228; H -2.656 -2.157 -1.989; C 0.032 1.055 3.693; C 1.175 0.530 2.826; O 0.970 0.801 1.478; H -0.086 2.143 3.559; H -0.911 0.573 3.393; H 0.217 0.846 4.762; H 1.271 -0.565 2.976; H 2.130 0.993 3.154"}}], "notes_on_the_results": {"doubts": ["In the reference determinant of B2GP-PLYP-D3(BJ), Nb(OEt)3⁻ is a mixture of spins (⟨S²⟩ is 1.25, against 0.75 for a pure doublet), which makes B2GP-PLYP-D3(BJ) less sure.", "OEt keeps 1 imaginary mode, of up to 64i cm⁻¹, which pushing the atoms that way didn't remove."]}, "run_times": ["ωB97X-D3(BJ) relaxations of a neutral species, with its vibrations, and its single points in four functionals and with spin–orbit coupling, and its ions at that structure, its Hartree–Fock orbitals and its dipole in small fields, in PySCF, 2 runs (25 to 33 atoms): 1,895 to 3,422 s each on 16 vCPUs (AMD EPYC).", "search over the ions' shapes, conformers and spins, with the learned potential OrbMol-v2, 3 runs (8 to 33 atoms): 68 to 591 s each on 4 vCPUs (AMD EPYC, Intel Xeon).", "ωB97X-D3(BJ) relaxations of a cation, with its vibrations, and its single points in four functionals and with spin–orbit coupling, in PySCF, 2 runs (25 to 33 atoms): 1,535 to 2,164 s each on 16 vCPUs (AMD EPYC).", "ωB97X-D3(BJ) relaxations of an anion, with its vibrations, and its single points in four functionals and with spin–orbit coupling, in PySCF, 2 runs (25 to 33 atoms): 2,481 to 6,947 s each on 16 vCPUs (AMD EPYC).", "ωB97X-D3(BJ) relaxations of a neutral species, with its vibrations, and its single points in four functionals and with spin–orbit coupling, and its ions at that structure, its Hartree–Fock orbitals and its dipole in small fields, in PySCF (8 atoms): 363 s on 4 vCPUs (AMD EPYC).", "ωB97X-D3(BJ) relaxations of a cation, with its vibrations, and its single points in four functionals and with spin–orbit coupling, in PySCF (8 atoms): 271 s on 4 vCPUs (AMD EPYC).", "ωB97X-D3(BJ) relaxations of an anion, with its vibrations, and its single points in four functionals and with spin–orbit coupling, in PySCF (8 atoms): 289 s on 4 vCPUs (AMD EPYC)."]}